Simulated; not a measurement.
{"formula": "CoFe3Sb2(PO4)6", "space_group": "R3", "property": "Mössbauer parameters", "of": {"nucleus": "121Sb"}, "method": {"name": "r²SCAN", "program": "dft", "known_error": "In our tests its isomer shifts missed 16 measured ones by 0.5 mm/s on average, and its quadrupole couplings missed 83 measured ones of various elements, three of them Sb's, by 10% in the median."}, "notes": ["The parameters are for atoms at rest. Velocities are for the γ ray of 37.13 keV. They are calculated without the U, on the structure and in the magnetic order that r²SCAN+U gave. The coupling is eQVzz, for the ground level's tabulated quadrupole moment Q of −543 mb (Stone, IAEA, INDC(NDS)-0833, 2021). A site's number counts its element's sites in the structure's order.", "The hyperfine field rests on the calculated magnetic order, leaves out its orbital and dipolar parts, and isn't given as a value. At Sb in Pd₂MnSb it was 15% too large (Phys. Rev. C 13, OSTI 7362589).", "The isomer shift is against InSb, from the density at the nucleus by a straight line that is fitted to the measured shifts of 16 sites. In our tests that line put InSb itself at +0.47 mm/s, and not at zero. How well it ranks similar crystals hasn't been tested.", "Spin–orbit coupling is left out, which can move the gradients at and beside Sb. In our tests it moved some heavy elements' by next to nothing, and Bi's in Bi₂Se₃ by over half.", "The gradients are those of the magnetic state, whose order, uneven filling of the orbitals or slight distortion can give a site a gradient or an asymmetry that the structure's symmetry forbids.", "The remaining notes are on the crystal's structure and ground state.", "In our tests on oxides, the gap in r²SCAN with a U missed measured ones by 0.5 eV on average, and was about as often too wide as too narrow.", "r²SCAN+U can choose the wrong magnetic order, or give one to a crystal that really has none."], "caution": "The crystal's structure or ground state is in some doubt; see the notes after the results.", "structure": {"cell": {"a": 8.559, "c": 22.324}, "sites": [["Co", "3a", 0, 0, 0.0129], ["Fe", "3a", 0, 0, 0.207], ["Fe", "3a", 0, 0, 0.5097], ["Fe", "3a", 0, 0, 0.7075], ["Sb", "3a", 0, 0, 0.3716], ["Sb", "3a", 0, 0, 0.8775], ["P", "9b", 0.0016, 0.2906, 0.1025], ["P", "9b", -0.0008, 0.7081, 0.6033], ["O", "9b", 0.0422, 0.2174, 0.0453], ["O", "9b", 0.0221, 0.8137, 0.5457], ["O", "9b", -0.0047, 0.816, 0.2652], ["O", "9b", 0.0377, 0.1989, 0.7649], ["O", "9b", 0.149, 0.6894, 0.3261], ["O", "9b", 0.1338, 0.4747, 0.8261], ["O", "9b", 0.1653, 0.4937, 0.1038], ["O", "9b", 0.1864, 0.7091, 0.6074]], "relaxed_in": "r²SCAN+U (U = 2.3 eV on Co and 2.5 eV on Fe)", "starting_structure": "a calculated one from the Materials Project"}, "values": {"sites": {"Sb1": {"isomer_shift_mm_per_s": -8.04, "quadrupole_coupling_mm_per_s": 12.17, "Vzz_1e21_V_per_m2": -27.8, "asymmetry": 0, "Vzz_axis": "along c", "contact_hyperfine_field_T": null}, "Sb2": {"isomer_shift_mm_per_s": -6.88, "quadrupole_coupling_mm_per_s": 13.75, "Vzz_1e21_V_per_m2": -31.4, "asymmetry": 0, "Vzz_axis": "along c", "contact_hyperfine_field_T": null}}, "mean_isomer_shift_mm_per_s": -7.46}, "ground_state": {"method": "r²SCAN+U", "program": "dft", "energy_above_hull_meV_per_atom": 73, "magnetic_order": "ferrimagnetic", "kind_of_order_is_decided_in_this_method": false}, "notes_on_the_results": {"notes": ["At Sb1 the calculation gives a contact hyperfine field of +4.6 T, counted as positive along the crystal's net spin moment.", "At Sb2 the calculation gives a contact hyperfine field of −5.3 T, counted as positive along the crystal's net spin moment.", "By Löwdin's projections, Sb1's valence shell holds 1.85 s and 1.53 p electrons, of which the p orbital along the axis of Vzz holds 0.65 electrons, and the two across it 0.44 each on average; Sb2's valence shell holds 1.82 s and 1.58 p electrons, of which the p orbital along the axis of Vzz holds 0.69 electrons, and the two across it 0.44 each on average. These counts move charge from anions to cations, so they compare only between sites with like neighbours, and to about 0.03 electron. In our tests such counts followed large changes of a gradient, but not always those of about 10%. In a few test crystals an s electron was worth about −19 mm/s of shift, and a p electron +1.", "The remaining notes are on the crystal's structure and ground state.", "The crystal's relaxation moved far from the starting structure.", "The electrons with a U may settle in several states, and this is the lowest that a search found in this cell."]}, "run_times": {"this_property": ["r²SCAN single point, 3 runs (36 atoms, spin-polarised): from 29 s (25 k-points) to 90 s (98 k-points) on 16 vCPUs (AMD EPYC), summing to 3.3 min.", "r²SCAN single point with electric field gradients (36 atoms, 98 k-points, spin-polarised): 60 s on 16 vCPUs (AMD EPYC).", "Together these used 69 vCPU-minutes."]}}